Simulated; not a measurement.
{"formula": "CoPt12Sn3", "space_group": "P4/mmm", "property": "Bader charges", "method": {"name": "r²SCAN, with Bader's analysis of the density", "program": "our DFT code", "known_error": "In our tests on over 100 crystals, our DFT code's and VASP's mean charges of an element differed by 0.01 e in the median, and by about 0.3 e at most, in perchlorates, where our DFT code's match a calculation with all the electrons."}, "notes": ["Sites are numbered by element in the order of the structure's list, and are given only where an element's atoms differ by 0.05 e or more.", "A Bader charge is not an oxidation state: in a salt it's usually smaller, and in an alloy it also counts how the atoms share the space.", "Our own script averages the atoms' charges, and gives any maximum of the density on a bond between two like atoms of a non-metal or metalloid to those atoms.", "Electrons between the atoms, as in an electride, count as an atom's unless the density has a maximum there.", "The values leave out spin–orbit coupling.", "The remaining notes are on the crystal's structure and ground state.", "r²SCAN puts the magnetic metals Cr, Fe and Co too low in energy beside many of their compounds, so one that has been made can seem unstable, most of all where that element is among its competing phases.", "r²SCAN can give a metal moments that are too large, or that the real one lacks, and can choose the wrong order."], "caution": "The crystal's structure or ground state is in some doubt; see the notes after the results.", "values": {"mean_charges_e": {"Co": 0.82, "Pt": -0.38, "Sn": 1.24}, "charges_of_unlike_sites_e": {"Pt1": -0.19, "Pt2": -0.43, "Pt3": -0.45, "Pt4": -0.36, "Pt5": -0.4}, "mean_basin_volumes_Å3": {"Co": 9.9, "Pt": 17.0, "Sn": 13.5}}, "structure": {"cell": {"a": 3.987, "c": 15.975}, "sites": [["Co", "1a", 0, 0, 0], ["Pt", "1c", 0.5, 0.5, 0], ["Pt", "1d", 0.5, 0.5, 0.5], ["Pt", "2h", 0.5, 0.5, 0.2463], ["Pt", "4i", 0, 0.5, 0.117], ["Pt", "4i", 0, 0.5, 0.3727], ["Sn", "1b", 0, 0, 0.5], ["Sn", "2g", 0, 0, 0.2427]], "relaxed_in": "r²SCAN", "starting_structure": "a calculated one from the Alexandria database"}, "ground_state": {"method": "r²SCAN", "program": "our DFT code", "energy_above_hull_meV_per_atom": 11, "magnetic_order": "antiferromagnetic", "kind_of_order_is_decided_in_this_method": false}, "notes_on_the_results": {"notes": ["The remaining notes are on the crystal's structure and ground state.", "The magnetic order is undecided, since the lowest states are too close to rank with confidence."]}, "run_times": {"this_property": ["Our DFT code, r²SCAN single point with Bader charges (32 atoms, 576 k-points, spin-polarised): 6.2 min on 16 vCPUs (Intel Xeon)."]}}